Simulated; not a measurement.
{"material": "ZrO2 with Cr on 12.5% of the cation sites and compensating vacancies on 3.12% of the O sites, stress-free", "series": ["ZrO2 with 4 X on cation sites and 2 anion vacancies, in a cell of 32 formula units, stress-free: the element X changes", "Fluorite oxides with 4 Cr on cation sites and 2 anion vacancies, in a cell of 32 formula units, stress-free: the host changes", "ZrO2 with 2n Cr on cation sites and n anion vacancies, in a cell of 32 formula units, stress-free: the number n changes"], "method": "Plane-wave PAW DFT in our DFT code, with static nuclei, in a neutral periodic cell of 32 formula units, Zr28Cr4O62. Structures were searched with the learned potential PET-MAD, which also proposed the steps, and relaxed on r²SCAN+rVV10's forces at the k-point (¼, ¼, ¼). Values in r²SCAN, PBEsol and LDA are each relaxed again in that functional, on its own lattice, and HSE06's are single points on the r²SCAN+rVV10 structures. Energies, gaps and charges are taken on four k-points that include Γ, after a search for lower electronic states, which also tries spin in the main method, and in the others if the gap is narrow. A gap is between the last filled and the first empty level there, a defect's included. The smooth cutoff is centred at 570 eV, or 510 eV in HSE06. The cell's edges are free and its angles held, but for the monoclinic phase's own. The polar phase's long axis is a, its polar and spacer layers alternate along b, and its polar axis is c. Space groups are those of the pure oxides. Each phase was tested for a plateau by relaxing its atoms further, towards 0.001 eV/Å, and then its cell if they moved, and any fall of over 0.5 meV per formula unit was kept. The cations are in one fixed quasi-random arrangement. The moments of Cr start high and parallel, and there is no Hubbard U. The search for lower states seldom changes that order, though opposed moments can lie lower, and by unlike amounts in different structures. Coordinations are Hoppe's effective ones, with their weighted bond lengths. PET-MAD tried each compensating vacancy or guest anion on each site in turn, separately in each stress-free phase. With several such vacancies that reaches only a few of their arrangements, so a phase's lowest one may lie several to tens of meV per formula unit under the one that is given. The search for the tetragonal phase leans against forms in which Hf and Zr lose their eighth bond, and of two searches for a sevenfold phase, one that keeps it whole is preferred to one that half collapses. Two cells' levels are lined up by the mean electrostatic potential at their O atoms. There is no vibrational, surface or interface energy.", "known_errors": ["The checks against measurements give mean differences, for r²SCAN+rVV10 unless another method is named. Our marks were set beforehand. A value's is in brackets, and changes between compositions or stresses have to be within 50% of their size, with 80% going the right way.", "The polar phase's lattice constants, against measured ones of HfO2 with Ce, Y or Zr and of ZrO2: 0.6% off on 16 values (mark 1%). This met our marks.", "The HSE06 gap, against a film of Hf0.5Zr0.5O2: 6% too high on 1 value (mark 10%). This met our marks.", "The tetragonal phase's energy over the monoclinic's at 0 K, against the heats of that change in hot HfO2 and ZrO2: 28% too high on 2 values (mark 30%); the change is 98% off. This missed our marks.", "Whether the dopants with which one lab found a high remanent polarisation (Y, La, Sr, Ba, Nd, Sm and Er) favour polar over monoclinic HfO2, at 6.25%, more than those with a low one (Al, Ga, In, Mg, Co and Ni): 42 of 42 pairs go the right way. This met our marks. The order within either group wasn't tested.", "Which way HfO2's phases move with more Y, Sr, Ba, Mg or Ce, against experiment: 5 of 6 go the right way. This met our marks. The wrong one is Mg's.", "Other dopants weren't checked, nor the effects of vacancies or strain.", "VASP's r²SCAN+rVV10 differs by 6% on 23 energies (of 36 meV per formula unit on average).", "In undoped crystals, on 33 energies (of 47 meV per formula unit on average), the differences from the RPA are 6% for r²SCAN+rVV10, 33% for r²SCAN, 13% for PBEsol, 35% for LDA and 50% for HSE06.", "A doped cell's stress-free phases are searched twice, the second time harder. So a lower form may remain.", "Another quasi-random arrangement of the dopants changed 84 energies between phases by 24% on average, and 28 meV per formula unit at most."], "doubts": ["Some of these results are doubtful; see the notes after them."], "energy_over_the_polar_phase_meV_per_formula_unit": {"monoclinic (P2₁/c)": {"r²SCAN+rVV10": -44.8, "r²SCAN": -55.6, "PBEsol": -56.1, "LDA": -45.7, "HSE06": -63.1, "methods_agree_on_the_sign": "yes"}, "antipolar orthorhombic (Pbca)": {"r²SCAN+rVV10": -5.3, "r²SCAN": 0.6, "PBEsol": -0.1, "LDA": -2.6, "HSE06": 5.7, "methods_agree_on_the_sign": "no"}, "tetragonal (P4₂/nmc)": {"r²SCAN+rVV10": -21.3, "r²SCAN": -16.1, "PBEsol": -19.5, "LDA": -28.9, "HSE06": -12.5, "methods_agree_on_the_sign": "yes"}}, "lowest_of_these": {"r²SCAN+rVV10": "monoclinic", "r²SCAN": "monoclinic", "PBEsol": "monoclinic", "LDA": "monoclinic", "HSE06": "monoclinic"}, "r²SCAN+rVV10_over_the_polar_phase_in_two_other_quasi_random_arrangements_searched_once_meV_per_formula_unit": ["no polar phase was found", {"monoclinic": -61.2, "antipolar": -13.7, "tetragonal": -23.3}], "changes": {"from": "ZrO2, stress-free", "the monoclinic (P2₁/c) phase's energy over the polar phase's, in meV per formula unit": {"r²SCAN+rVV10": -10.6, "r²SCAN": -5.2, "PBEsol": -3.4, "LDA": -6.2, "HSE06": -0.4, "methods_agree_on_the_sign": "too close to tell"}, "the antipolar orthorhombic (Pbca) phase's energy over the polar phase's, in meV per formula unit": {"r²SCAN+rVV10": 8.5, "r²SCAN": 10.6, "PBEsol": 11.1, "LDA": 10.6, "HSE06": 13.1, "methods_agree_on_the_sign": "yes"}, "the tetragonal (P4₂/nmc) phase's energy over the polar phase's, in meV per formula unit": {"r²SCAN+rVV10": -48.1, "r²SCAN": -46.5, "PBEsol": -45.5, "LDA": -39.0, "HSE06": -44.2, "methods_agree_on_the_sign": "yes"}, "the polar phase's gap, in eV": {"r²SCAN+rVV10": -2.43, "r²SCAN": -2.44, "PBEsol": -2.89, "LDA": -3.04, "HSE06": -1.68, "methods_agree_on_the_sign": "yes"}, "the polar phase's last filled and first empty levels, in eV": {"HSE06": [0.92, -0.75]}}, "phases": {"polar orthorhombic (Pca2₁)": {"search": "PET-MAD relaxed 387 starts, of which 125 kept this phase, and r²SCAN+rVV10 refined 7.", "r²SCAN+rVV10": {"a_b_c_A": [5.237, 5.031, 5.077], "volume_per_cation_site_A3": 33.44, "by_element": {"Cr": {"coordination": 5.8, "bond_A": 2.011, "bader_charge_e": 1.88}, "Zr": {"coordination": 6.5, "bond_A": 2.133, "bader_charge_e": 2.68}, "O": {"coordination": 3.3, "bond_A": 2.117, "bader_charge_e": -1.33}}, "mean_anion_shifts_from_fluorite_A": {"tetragonal_along_a": 0.344, "polar_along_c": 0.239, "antipolar_along_c": 0.27}, "moment_muB": 12.0, "rms_shift_from_the_pure_phase_A": 0.27}, "r²SCAN": {"a_b_c_A": [5.252, 5.042, 5.09]}, "PBEsol": {"a_b_c_A": [5.222, 5.019, 5.063]}, "LDA": {"a_b_c_A": [5.175, 4.983, 5.023]}, "gap_eV": {"r²SCAN+rVV10": 1.97, "r²SCAN": 1.96, "PBEsol": 0.98, "LDA": 0.86, "HSE06": 3.84}, "lowest_sites_found": [{"what": "anion vacancy", "bonded_sites": ["Cr", "Zr", "Zr"], "nearest_dopant_A": 2.1, "nearest_vacancy_A": 2.7}, {"what": "anion vacancy", "bonded_sites": ["Cr", "Zr", "Zr"], "nearest_dopant_A": 2.2, "nearest_vacancy_A": 2.7}]}, "monoclinic (P2₁/c)": {"search": "PET-MAD relaxed 171 starts, of which 167 kept this phase, and r²SCAN+rVV10 refined 18.", "r²SCAN+rVV10": {"a_b_c_A": [5.228, 5.079, 5.207], "angles_deg": [90.0, 90.0, 98.5], "volume_per_cation_site_A3": 34.19, "by_element": {"Cr": {"coordination": 5.4, "bond_A": 1.994, "bader_charge_e": 1.86}, "Zr": {"coordination": 6.6, "bond_A": 2.133, "bader_charge_e": 2.67}, "O": {"coordination": 3.3, "bond_A": 2.115, "bader_charge_e": -1.33}}, "moment_muB": 12.0}, "r²SCAN": {"a_b_c_A": [5.265, 5.103, 5.207], "angles_deg": [90.0, 90.0, 98.7]}, "PBEsol": {"a_b_c_A": [5.23, 5.075, 5.19], "angles_deg": [90.0, 90.0, 98.9]}, "LDA": {"a_b_c_A": [5.171, 5.029, 5.157], "angles_deg": [90.0, 90.0, 98.8]}, "gap_eV": {"r²SCAN+rVV10": 2.01, "r²SCAN": 1.97, "PBEsol": 0.9, "LDA": 0.75, "HSE06": 3.87}, "last_filled_and_first_empty_levels'_shifts_from_the_polar_phase_eV": {"HSE06": [-0.11, -0.09]}, "lowest_sites_found": [{"what": "anion vacancy", "bonded_sites": ["Cr", "Zr", "Zr"], "nearest_dopant_A": 2.1, "nearest_vacancy_A": 2.9}, {"what": "anion vacancy", "bonded_sites": ["Cr", "Cr", "Zr", "Zr"], "nearest_dopant_A": 2.1, "nearest_vacancy_A": 2.9}]}, "antipolar orthorhombic (Pbca)": {"search": "PET-MAD relaxed 171 starts, of which 163 kept this phase, and r²SCAN+rVV10 refined 18.", "r²SCAN+rVV10": {"a_b_c_A": [5.208, 5.026, 5.047], "volume_per_cation_site_A3": 33.03, "by_element": {"Cr": {"coordination": 5.7, "bond_A": 2.028, "bader_charge_e": 1.87}, "Zr": {"coordination": 6.6, "bond_A": 2.138, "bader_charge_e": 2.68}, "O": {"coordination": 3.4, "bond_A": 2.124, "bader_charge_e": -1.33}}, "moment_muB": 12.0}, "r²SCAN": {"a_b_c_A": [5.218, 5.04, 5.062]}, "PBEsol": {"a_b_c_A": [5.193, 5.015, 5.036]}, "LDA": {"a_b_c_A": [5.152, 4.976, 4.994]}, "gap_eV": {"r²SCAN+rVV10": 2.39, "r²SCAN": 2.41, "PBEsol": 1.36, "LDA": 1.2, "HSE06": 4.22}, "last_filled_and_first_empty_levels'_shifts_from_the_polar_phase_eV": {"HSE06": [-0.2, 0.18]}, "lowest_sites_found": [{"what": "anion vacancy", "bonded_sites": ["Cr", "Cr", "Zr", "Zr"], "nearest_dopant_A": 2.2, "nearest_vacancy_A": 5.7}, {"what": "anion vacancy", "bonded_sites": ["Cr", "Zr", "Zr", "Zr"], "nearest_dopant_A": 2.2, "nearest_vacancy_A": 5.7}]}, "tetragonal (P4₂/nmc)": {"search": "PET-MAD relaxed 187 starts, of which 187 kept this phase, and r²SCAN+rVV10 refined 18.", "r²SCAN+rVV10": {"a_b_c_A": [5.13, 5.057, 5.095], "volume_per_cation_site_A3": 33.04, "by_element": {"Cr": {"coordination": 5.3, "bond_A": 1.985, "bader_charge_e": 1.86}, "Zr": {"coordination": 6.6, "bond_A": 2.143, "bader_charge_e": 2.68}, "O": {"coordination": 3.3, "bond_A": 2.124, "bader_charge_e": -1.33}}, "moment_muB": 12.0, "rms_shift_from_the_pure_phase_A": 0.4, "share_of_Hf_and_Zr_with_eight_bonds_of_those_that_vacancies_allow": 0.43}, "r²SCAN": {"a_b_c_A": [5.145, 5.07, 5.107]}, "PBEsol": {"a_b_c_A": [5.117, 5.043, 5.086]}, "LDA": {"a_b_c_A": [5.073, 4.999, 5.044]}, "gap_eV": {"r²SCAN+rVV10": 1.5, "r²SCAN": 1.58, "PBEsol": 0.67, "LDA": 0.48, "HSE06": 3.33}, "last_filled_and_first_empty_levels'_shifts_from_the_polar_phase_eV": {"HSE06": [0.19, -0.32]}, "lowest_sites_found": [{"what": "anion vacancy", "bonded_sites": ["Cr", "Cr", "Zr", "Zr"], "nearest_dopant_A": 2.1, "nearest_vacancy_A": 3.2}, {"what": "anion vacancy", "bonded_sites": ["Cr", "Zr", "Zr", "Zr"], "nearest_dopant_A": 2.1, "nearest_vacancy_A": 3.2}]}, "non-polar orthorhombic (Pbcn)": {"search": "PET-MAD relaxed 387 starts, of which 0 kept this phase, and r²SCAN+rVV10 refined 2.", "not_found": "In r²SCAN+rVV10 it relaxed to a structure nearer to the polar phase. It ended 0.18 Å rms from the pure polar phase, with 0 atoms over 0.7 Å from its sites, and 18% of the way to the Pbcn phase. That end lies at +9.9 meV per formula unit from the polar phase."}}, "r²SCAN+rVV10_structure_of_the_polar_phase": {"cell_A": [[10.473, 0.0, 0.0], [0.0, 10.063, 0.0], [0.0, 0.0, 10.154]], "fractional_positions": {"Cr": "0.9959 0.0183 0.0027; 0.2049 0.5045 0.2586; 0.5367 0.4991 0.5217; 0.4880 0.7200 0.7358", "Zr": "0.0186 0.0086 0.4955; 0.9819 0.2394 0.2443; 0.9870 0.2321 0.7538; 0.0213 0.5120 0.9982; 0.0072 0.5013 0.4996; 0.9919 0.7571 0.2466; 0.9868 0.7451 0.7435; 0.2325 0.0150 0.2297; 0.2429 0.0111 0.7520; 0.2701 0.2669 0.0173; 0.2658 0.2462 0.4989; 0.2376 0.5100 0.7350; 0.2767 0.7295 0.9850; 0.2561 0.7237 0.4697; 0.5040 0.0194 0.0190; 0.5128 0.0025 0.4987; 0.4850 0.2651 0.2679; 0.4827 0.2399 0.7554; 0.5258 0.5150 0.9939; 0.4953 0.7342 0.2581; 0.7308 0.0103 0.2496; 0.7240 0.9982 0.7581; 0.7636 0.2404 0.9995; 0.7644 0.2349 0.5047; 0.7381 0.5077 0.2548; 0.7397 0.5074 0.7516; 0.7728 0.7459 0.9988; 0.7591 0.7393 0.5018", "O": "0.1271 0.1492 0.1132; 0.1152 0.1390 0.3668; 0.1343 0.1442 0.6204; 0.1062 0.0932 0.8653; 0.0656 0.4065 0.1742; 0.1801 0.4087 0.4283; 0.0663 0.4048 0.6775; 0.1844 0.4124 0.9163; 0.1532 0.6381 0.1178; 0.0997 0.6297 0.3651; 0.1331 0.6397 0.6130; 0.1231 0.6522 0.8661; 0.0758 0.9070 0.1395; 0.1679 0.8884 0.3812; 0.1000 0.8928 0.6584; 0.3857 0.1356 0.1404; 0.3614 0.1079 0.3805; 0.3825 0.0948 0.6324; 0.3582 0.1112 0.8903; 0.3167 0.3686 0.1826; 0.4344 0.3516 0.4427; 0.3167 0.3359 0.6818; 0.4396 0.3431 0.9335; 0.4147 0.6493 0.0948; 0.3390 0.6205 0.3289; 0.3833 0.6196 0.6025; 0.3818 0.5946 0.8568; 0.3296 0.8973 0.0863; 0.4159 0.8431 0.4225; 0.3372 0.8405 0.8115; 0.6295 0.1457 0.1272; 0.6148 0.1432 0.3799; 0.6319 0.1325 0.6305; 0.6102 0.1436 0.8803; 0.5685 0.4182 0.1775; 0.6804 0.4047 0.4367; 0.5679 0.4050 0.6873; 0.6923 0.4147 0.9304; 0.6513 0.6465 0.1305; 0.6060 0.6323 0.3821; 0.6319 0.6330 0.6279; 0.6232 0.6557 0.8738; 0.5596 0.9123 0.1863; 0.6741 0.9000 0.4213; 0.5618 0.8874 0.6697; 0.6620 0.9074 0.9372; 0.8777 0.1013 0.1266; 0.8644 0.1017 0.3769; 0.8878 0.0975 0.6272; 0.8576 0.1066 0.8770; 0.8145 0.3389 0.1793; 0.9283 0.3362 0.4245; 0.8196 0.3351 0.6813; 0.9408 0.3350 0.9331; 0.8979 0.6141 0.1266; 0.8582 0.6084 0.3795; 0.8832 0.6053 0.6273; 0.8746 0.6088 0.8757; 0.8203 0.8460 0.1786; 0.9288 0.8415 0.4294; 0.8187 0.8405 0.6775; 0.9341 0.8559 0.9173"}}, "notes_on_the_results": {"doubts": ["The cell that is listed as tetragonal is so only on average. It has distorted with the cell's own period, and only 43% of the Hf and Zr that could have eight bonds keep them. An undistorted tetragonal phase would lie higher."]}, "run_times": ["one phase's search with PET-MAD, and its r²SCAN+rVV10 relaxations in our DFT code, 20 runs (94 atoms): 1,224 to 5,147 s each on 8 vCPUs (AMD EPYC, Intel Xeon).", "tighter r²SCAN+rVV10 relaxations of the phases in our DFT code, 12 runs (94 atoms): 149 to 756 s each on 8 vCPUs (Intel Xeon).", "r²SCAN+rVV10 single points in our DFT code, with a search for lower electronic states and Bader charges (94 atoms): 5,073 s on 8 vCPUs (Intel Xeon).", "the phases, bands and saddle relaxed again in r²SCAN, in our DFT code, with steps from PET-MAD (94 atoms): 6,639 s on 8 vCPUs (AMD EPYC).", "tighter r²SCAN relaxations of the phases in our DFT code (94 atoms): 328 s on 8 vCPUs (AMD EPYC).", "r²SCAN single points in our DFT code, with a search for lower electronic states (94 atoms): 2,153 s on 8 vCPUs (Intel Xeon).", "the phases, bands and saddle relaxed again in PBEsol, in our DFT code, with steps from PET-MAD (94 atoms): 5,738 s on 8 vCPUs (Intel Xeon).", "tighter PBEsol relaxations of the phases in our DFT code (94 atoms): 297 s on 8 vCPUs (Intel Xeon).", "PBEsol single points in our DFT code, with a search for lower electronic states (94 atoms): 595 s on 8 vCPUs (AMD EPYC).", "the phases, bands and saddle relaxed again in LDA, in our DFT code, with steps from PET-MAD (94 atoms): 4,478 s on 8 vCPUs (Intel Xeon).", "tighter LDA relaxations of the phases in our DFT code (94 atoms): 272 s on 8 vCPUs (Intel Xeon).", "LDA single points in our DFT code, with a search for lower electronic states (94 atoms): 1,253 s on 8 vCPUs (Intel Xeon).", "HSE06 single points in our DFT code, with a search for lower electronic states (94 atoms): 4,376 s on 16 vCPUs (AMD EPYC).", "r²SCAN+rVV10 single points in our DFT code, with a search for lower electronic states (94 atoms): 256 s on 16 vCPUs (AMD EPYC)."]}